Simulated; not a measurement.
{"formula": "Sc3Ag2Al7", "space_group": "R-3m", "property": "plasma frequency and Fermi velocity", "method": {"name": "r²SCAN", "program": "The DFT code and BoltzTraP2 26.3.1", "known_error": "In our tests on 28 metals, its plasma frequencies missed the measured ones by 13% in the median and were mostly too high, most of all in the magnets Fe and FeSn, at 1.7 and 2.6 times the measured."}, "notes": ["BoltzTraP2 interpolated the bands from 290 irreducible k-points. The sums over the Fermi surface are at 300 K, without spin–orbit coupling. The plasma frequency is Drude's, unscreened. All electrons are taken to have one mean free path λ, which isn't calculated. Correlations that make electrons heavier are left out."], "values": {"plasma_frequency_eV": 3.52, "rms_fermi_velocity_1e5_m_per_s": 4.67, "resistivity_times_mean_free_path_1e-16_ohm_m2": 19.8, "lowest_plasma_frequency_eV": 3.32, "highest_plasma_frequency_eV": 3.62, "resistivity_times_mean_free_path_along_best_axis_1e-16_ohm_m2": 18.6, "resistivity_times_mean_free_path_along_worst_axis_1e-16_ohm_m2": 22.6}, "structure": {"cell": {"a": 5.368, "c": 25.717}, "sites": [["Sc", "3a", 0, 0, 0], ["Sc", "6c", 0, 0, 0.1436], ["Ag", "6c", 0, 0, 0.3351], ["Al", "3b", 0, 0, 0.5], ["Al", "18h", 0.1631, 0.8369, 0.2483]], "relaxed_in": "r²SCAN", "starting_structure": "a calculated one from the Alexandria database"}, "ground_state": {"method": "r²SCAN", "program": "dft", "energy_above_hull_meV_per_atom": 25, "magnetic_order": "none"}, "notes_on_the_results": {"notes": ["The plasma frequency is 3.62 eV in the ab plane and 3.32 along c, with a root mean square of 3.52. On their own k-mesh, these sums have 0.39 states per eV and atom at the Fermi level.", "The resistivity times λ is 18.6 × 10⁻¹⁶ Ω m² in the ab plane and 22.6 along c, with a harmonic mean of 19.8."]}, "run_times": {"this_property": ["r²SCAN single point with band energies (12 atoms, 242 k-points, bands at 48 k-points): 16 s on 4 vCPUs (AMD EPYC).", "r²SCAN single point with band energies, 4 runs (12 atoms, 242 k-points): from 9 s (bands at 132 k-points) to 15 s (bands at 290 k-points) on 16 vCPUs (AMD EPYC), summing to 52 s.", "BoltzTraP2, band interpolation and Boltzmann transport, 3 runs (12 atoms, 5 bands): from 4 s (48 irreducible k-points) to 6 s (290 irreducible k-points) on 4 vCPUs (AMD EPYC), summing to 15 s.", "Together these used 16 vCPU-minutes."]}}